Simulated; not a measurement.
{"formula": "Y3Rh2Ga4", "space_group": "C2/m", "property": "Bader charges", "method": {"name": "r²SCAN, with Bader's analysis of the density", "program": "our DFT code", "known_error": "In our tests on over 100 crystals, our DFT code's and VASP's mean charges of an element differed by 0.01 e in the median, and by about 0.3 e at most, in perchlorates, where our DFT code's match a calculation with all the electrons."}, "notes": ["A Bader charge is not an oxidation state: in a salt it's usually smaller, and in an alloy it also counts how the atoms share the space.", "Our own script averages the atoms' charges, and gives any maximum of the density on a bond between two like atoms of a non-metal or metalloid to those atoms.", "Electrons between the atoms, as in an electride, count as an atom's unless the density has a maximum there."], "structure": {"cell": {"a": 10.804, "b": 4.211, "c": 8.509, "beta": 112.65}, "sites": [["Y", "2a", 0, 0, 0], ["Y", "4i", 0.3148, 0, 0.36], ["Rh", "4i", 0.3985, 0, 0.7336], ["Ga", "4i", 0.0216, 0, 0.3593], ["Ga", "4i", 0.2661, 0, 0.9251]], "relaxed_in": "r²SCAN", "starting_structure": "a calculated one from the Alexandria database"}, "values": {"mean_charges_e": {"Y": 1.68, "Rh": -1.48, "Ga": -0.53}, "mean_basin_volumes_Å3": {"Y": 15.5, "Rh": 25.1, "Ga": 20.5}}, "ground_state": {"method": "r²SCAN", "program": "our DFT code", "energy_above_hull_meV_per_atom": 52, "magnetic_order": "none"}, "run_times": {"this_property": ["Our DFT code, r²SCAN single point with Bader charges (9 atoms, 540 k-points): 14 s on 16 vCPUs (AMD EPYC)."]}}